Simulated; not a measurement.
{"formula": "Hf2MoGa", "space_group": "P4/mmm", "property": "plasma frequency and Fermi velocity", "method": {"name": "r²SCAN", "program": "The DFT code and BoltzTraP2 26.3.1", "known_error": "In our tests on 28 metals, its plasma frequencies missed the measured ones by 13% in the median and were mostly too high, most of all in the magnets Fe and FeSn, at 1.7 and 2.6 times the measured."}, "notes": ["BoltzTraP2 interpolated the bands from 630 irreducible k-points. The sums over the Fermi surface are at 300 K, without spin–orbit coupling. The plasma frequency is Drude's, unscreened. All electrons are taken to have one mean free path λ, which isn't calculated. Correlations that make electrons heavier are left out."], "values": {"plasma_frequency_eV": 4.57, "rms_fermi_velocity_1e5_m_per_s": 5.71, "resistivity_times_mean_free_path_1e-16_ohm_m2": 13.8, "lowest_plasma_frequency_eV": 4.18, "highest_plasma_frequency_eV": 5.27, "resistivity_times_mean_free_path_along_best_axis_1e-16_ohm_m2": 10.7, "resistivity_times_mean_free_path_along_worst_axis_1e-16_ohm_m2": 16.1}, "structure": {"cell": {"a": 4.54, "c": 3.509}, "sites": [["Hf", "2e", 0, 0.5, 0.5], ["Mo", "1a", 0, 0, 0], ["Ga", "1c", 0.5, 0.5, 0]], "relaxed_in": "r²SCAN", "starting_structure": "a calculated one from the Alexandria database"}, "ground_state": {"method": "r²SCAN", "program": "dft", "energy_above_hull_meV_per_atom": 52, "magnetic_order": "none"}, "notes_on_the_results": {"notes": ["The plasma frequency is 4.18 eV in the ab plane and 5.27 along c, with a root mean square of 4.57. On their own k-mesh, these sums have 0.44 states per eV and atom at the Fermi level.", "The resistivity times λ is 16.1 × 10⁻¹⁶ Ω m² in the ab plane and 10.7 along c, with a harmonic mean of 13.8."]}, "run_times": {"this_property": ["r²SCAN single point with band energies, 5 runs (4 atoms, 588 k-points): from 6 s (bands at 105 k-points) to 22 s (bands at 630 k-points) on 4 vCPUs, summing to 66 s.", "BoltzTraP2, band interpolation and Boltzmann transport, 3 runs (4 atoms, 7 bands): from 7 s (252 irreducible k-points) to 10 s (630 irreducible k-points) on 4 vCPUs (AMD EPYC), summing to 25 s.", "Together these used 6.1 vCPU-minutes."]}}